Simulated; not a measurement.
{"formula": "CsKSnSeS2", "space_group": "C2/m", "property": "Bader charges", "method": {"name": "r²SCAN+rVV10, with Bader's analysis of the density", "program": "our DFT code", "known_error": "In our tests on over 100 crystals, our DFT code's and VASP's mean charges of an element differed by 0.01 e in the median, and by about 0.3 e at most, in perchlorates, where our DFT code's match a calculation with all the electrons."}, "notes": ["Sites are numbered by element in the order of the structure's list, and are given only where an element's atoms differ by 0.05 e or more.", "A Bader charge is not an oxidation state: in a salt it's usually smaller, and in an alloy it also counts how the atoms share the space.", "Our own script averages the atoms' charges, and gives any maximum of the density on a bond between two like atoms of a non-metal or metalloid to those atoms.", "The values leave out spin–orbit coupling.", "The remaining notes are on the crystal's structure and ground state.", "The gap in r²SCAN+rVV10 is typically 20 to 30% too narrow, by our tests."], "structure": {"cell": {"a": 14.072, "b": 7.042, "c": 10.236, "beta": 127.69}, "sites": [["Cs", "4i", 0.2027, 0, 0.8342], ["K", "4i", 0.4212, 0, 0.6336], ["Sn", "4i", 0.1294, 0, 0.1973], ["Se", "4i", 0.1237, 0, 0.4326], ["S", "4g", 0, 0.2568, 0], ["S", "4i", 0.3168, 0, 0.2514]], "relaxed_in": "r²SCAN+rVV10", "starting_structure": "a calculated one from the Open Quantum Materials Database"}, "values": {"mean_charges_e": {"Cs": 0.81, "K": 0.83, "Sn": 1.46, "Se": -0.99, "S": -1.06}, "charges_of_unlike_sites_e": {"S1": -1.02, "S2": -1.11}, "mean_basin_volumes_Å3": {"Cs": 39.0, "K": 22.8, "Sn": 19.5, "Se": 44.8, "S": 37.2}}, "ground_state": {"method": "r²SCAN+rVV10", "program": "our DFT code", "energy_above_hull_meV_per_atom": 0, "magnetic_order": "none"}, "notes_on_the_results": {"notes": ["The remaining notes are on the crystal's structure and ground state.", "The crystal's relaxation began in space group P-1 with 12 atoms in the primitive cell, and ended within 0.03 Å of the higher symmetry of space group C2/m."]}, "run_times": {"this_property": ["Our DFT code, r²SCAN+rVV10 single point with Bader charges (12 atoms, 120 k-points): 31 s on 16 vCPUs (Intel Xeon)."]}}